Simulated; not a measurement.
{"formula": "B4C", "space_group": "Cm", "property": "the elastic constants, and the bulk, shear and Young's moduli", "method": {"name": "small strains, starting from the crystal as relaxed in optB86b-vdW", "program": "VASP 6.6.1", "run_in": "optB86b-vdW", "as_run": ["VASP strained the relaxed crystal, in optB86b-vdW."], "by_quantity": ["elastic constant C₁₁, elastic constant C₁₂, elastic constant C₁₃, elastic constant C₃₃, elastic constant C₄₄, elastic constant C₆₆: optB86b-vdW; in the model cell's axes, which needn't be the real crystal's"], "in_general": "The cell is strained slightly along each independent direction, its atoms are relaxed, and the elastic constants are read from the stresses, in the ground state's own method and magnetic order. The moduli are Hill's means for a dense polycrystal at 0 K. They say how a perfect crystal gives at first, and nothing of when it yields or breaks. Our DFT code, VASP or ABINIT gives the forces and stresses, and our own scripts fit the constants to them. Outside our DFT code they also relax the atoms, and they correct VASP's stress for its cutoff.", "caveats": ["Real boron carbide has mostly B₁₁C icosahedra and C–B–C chains, and is rhombohedral because the C takes different places in different icosahedra. In this ordered monoclinic model it always takes the same."]}, "notes": ["VASP strained the relaxed crystal, in optB86b-vdW."], "values": {"bulk_modulus_in_GPa": 238, "shear_modulus_in_GPa": 197, "Young's_modulus_in_GPa": 464}, "structure": {"cell": {"a": 8.776, "b": 5.606, "c": 5.053, "beta": 118.78}, "sites": [["B", "2a", 0, 0, 0], ["B", "2a", 0.185, 0, 0.6576], ["B", "2a", 0.3831, 0, 0.6316], ["B", "2a", 0.6939, 0, 0.8087], ["B", "4b", 0.0245, 0.1626, 0.3245], ["B", "4b", 0.1324, 0.257, 0.1188], ["B", "4b", 0.2508, 0.2544, 0.5144], ["B", "4b", 0.3567, 0.1612, 0.304], ["C", "2a", 0.1964, 0, 0.9942], ["C", "2a", 0.5723, 0, 0.9234], ["C", "2a", 0.8179, 0, 0.701]], "relaxed_in": "optB86b-vdW", "starting_structure": "a calculated one from the Materials Project"}, "notes_on_the_results": {"notes": ["Elastic constants in GPa (atoms relaxed under strains of about 1%, x along a and y in the plane of a and b): C₁₁ = 494, C₁₂ = 100, C₁₃ = 93.9, C₂₂ = 538, C₂₃ = 90.3, C₃₃ = 547, C₄₄ = 201, C₅₅ = 190, C₆₆ = 183, C₁₅ = −32.8, C₂₅ = 49.3, C₃₅ = 34.4, C₄₆ = 33.9.", "A polycrystal, by Hill's mean: bulk modulus 238 GPa, shear modulus 197 GPa, Young's modulus 464 GPa, Poisson's ratio 0.17."]}, "run_times": {"this_calculation": ["The learned potential PET-OMat, finite-difference Hessian to precondition DFT's relaxation, 9 runs (15 atoms): 10 to 17 s each on 4 vCPUs, summing to 2.2 min.", "VASP, optB86b-vdW relaxation in a fixed cell for the elastic constants, 9 runs (15 atoms, 180 k-points): from 49 s (2 steps) to 2.9 min (3 steps) on 32 vCPUs, summing to 15 min.", "Together these used 8.4 vCPU-hours."]}}